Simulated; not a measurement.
{"formula": "BaTiSe3", "space_group": "C222_1", "property": "Bader charges", "method": {"name": "r²SCAN+rVV10, with Bader's analysis of the density", "program": "our DFT code", "known_error": "In our tests on over 100 crystals, our DFT code's and VASP's mean charges of an element differed by 0.01 e in the median, and by about 0.3 e at most, in perchlorates, where our DFT code's match a calculation with all the electrons."}, "notes": ["A Bader charge is not an oxidation state: in a salt it's usually smaller, and in an alloy it also counts how the atoms share the space.", "Our own script averages the atoms' charges, and gives any maximum of the density on a bond between two like atoms of a non-metal or metalloid to those atoms.", "Electrons between the atoms, as in an electride, count as an atom's unless the density has a maximum there."], "caution": "The crystal's structure or ground state is in some doubt; see the notes after the results.", "values": {"mean_charges_e": {"Ba": 1.52, "Ti": 1.68, "Se": -1.07}, "mean_basin_volumes_Å3": {"Ba": 27.4, "Ti": 9.6, "Se": 30.7}}, "structure": {"cell": {"a": 7.054, "b": 12.184, "c": 6.006}, "sites": [["Ba", "4b", 0, 0.1708, 0.25], ["Ti", "4a", 0.5442, 0, 0], ["Se", "4b", 0, 0.6671, 0.25], ["Se", "8c", 0.2441, 0.0839, 0.7658]], "relaxed_in": "r²SCAN+rVV10", "starting_structure": "a calculated one from the Open Quantum Materials Database"}, "ground_state": {"method": "r²SCAN+rVV10", "program": "our DFT code", "energy_above_hull_meV_per_atom": 0, "magnetic_order": "none"}, "notes_on_the_results": {"notes": ["The remaining notes are on the crystal's structure and ground state.", "The ground state's bands, in r²SCAN+rVV10, touch or overlap only slightly, and that functional can close a real gap."]}, "run_times": {"this_property": ["Our DFT code, r²SCAN+rVV10 single point with Bader charges (10 atoms, 336 k-points): 21 s on 16 vCPUs (AMD EPYC)."]}}